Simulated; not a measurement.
{"formula": "Ni2Sb", "space_group": "P4/nmm", "property": "relaxed structure and formation energy", "method": {"name": "r²SCAN", "program": "dft", "known_error": "On magnetic metals in our tests, it missed measured formation enthalpies by 0.08 eV per atom and volumes by 2% on average. Its competing phases and elements may have used any of our builds. Put on one zero, their energies agreed within 0.13 meV per atom in nine of ten, but about one magnetic run in fifty ended in another state."}, "notes": ["A learned potential took the relaxation's first steps, and DFT finished it. No distortion of lower symmetry was looked for, except any that an order of spins or orbitals brings, so the crystal may be unstable against one.", "The values with spin–orbit coupling rest on a further run, with no atom moved and the spins started along c. All the others leave it out.", "The hull is built from a list of measured and predicted phases of these elements, in the same method. Most of those were relaxed by a learned potential and then loosely by DFT, which in a few left the potential's cell as it was.", "In our tests the cohesive energies of 22 transition metals missed by 0.4 eV per atom on average, and a compound carries its elements' errors in proportion.", "The states at the Fermi level are averaged over about 0.1 eV.", "A label such as Ni1 counts that element's sites, in the structure's order.", "The formation energy is relative to ferromagnetic fcc Ni and rhombohedral Sb."], "caution": "Some of these results are doubtful; see the notes after them.", "values": {"formation_energy_eV_per_atom": -0.125, "energy_above_hull_meV_per_atom": 45, "cohesive_energy_eV_per_atom": 4.07, "band_gap_eV": 0.0, "states_at_fermi_level_per_eV_per_atom": 0.68, "unenhanced_sommerfeld_coefficient_mJ_per_K2_per_mol_of_atoms": 1.61, "density_g_per_cm3": 9.26, "volume_Å3_per_atom": 14.3, "magnetic_order": "antiferromagnetic", "kind_of_order_is_decided_in_this_method": false, "net_moment_μB_per_formula_unit": 0.0, "formation_energy_with_spin_orbit_eV_per_atom": -0.121, "band_gap_with_spin_orbit_eV": 0.0, "states_at_fermi_level_with_spin_orbit_per_eV_per_atom": 0.69, "dimensions_of_bonding": 3, "is_polar": false, "nearest_neighbours_Å": {"Ni–Ni": 2.54, "Ni–Sb": 2.55}, "neighbours": {"Ni1": "8 Ni (4 at 2.54 and 4 at 2.66 Å) and 4 Sb at 2.60 Å [cuboctahedron]", "Ni2": "4 Ni at 2.54 Å and 5 Sb (1 at 2.55 and 4 at 2.67 Å)", "Sb": "9 Ni (1 at 2.55, 4 at 2.60 and 4 at 2.67 Å)"}, "shortest_distances_of_other_pairs_Å": {"Sb–Sb": 3.62}, "lowest_mixture_of_other_formulas": [{"formula": "NiSb", "space_group": "P6_3/mmc", "share_of_atoms": 0.667, "formation_energy_eV_per_atom": -0.255, "structure_is_from": "the Materials Project"}, {"formula": "Ni", "share_of_atoms": 0.333}], "energy_above_that_mixture_meV_per_atom": 45}, "structure": {"origin_choice": 2, "cell": {"a": 3.768, "c": 6.041}, "sites": [["Ni", "2a", 0.75, 0.25, 0], ["Ni", "2c", 0.25, 0.25, 0.2809], ["Sb", "2c", 0.25, 0.25, 0.7025]], "relaxed_in": "r²SCAN", "before_relaxation": {"source": "a calculated one from the Alexandria database", "space_group": "P4/nmm", "origin_choice": 2, "cell": {"a": 3.795, "c": 6.111}, "sites": [["Ni", "2a", 0.75, 0.25, 0], ["Ni", "2c", 0.25, 0.25, 0.2812], ["Sb", "2c", 0.25, 0.25, 0.7007]]}}, "notes_on_the_results": {"notes": ["Learned potentials relaxed some other structures of this formula and put them higher, and DFT didn't calculate them. The nearest are in space groups Cmc2_1 and P-62m, and are estimated to lie about 65 and 130 meV per atom higher.", "The relaxed crystal is itself among the listed phases, one built by analogy with a form of Mn₂Sb.", "The magnetic order is undecided, since the lowest states are too close to rank with confidence. DFT often gives a metal weak moments that the real one lacks, so this one's may not be real."]}, "run_times": {"relaxation_and_ground_state": ["The learned potential PET-OMat, first guess at the structure, which DFT may not use (6 atoms): 8 s on 4 vCPUs (Intel Xeon).", "r²SCAN single point, 18 runs: from 5 s (6 atoms, 384 k-points, light settings) to 45 s (12 atoms, 192 k-points, spin-polarised, light settings) on 4 vCPUs (AMD EPYC), summing to 4.5 min.", "r²SCAN single point, 3 runs (12 atoms, spin-polarised): from 16 s (192 k-points, light settings) to 18 s (250 k-points, light settings) on 16 vCPUs (AMD EPYC), summing to 51 s.", "r²SCAN relaxation, 2 runs (6 atoms, 400 k-points, spin-polarised, 6 steps): 19 to 30 s each on 4 vCPUs (AMD EPYC).", "r²SCAN relaxation, 3 runs (6 atoms, spin-polarised): from 8 s (432 k-points, 4 steps) to 15 s (968 k-points, 5 steps) on 16 vCPUs (AMD EPYC), summing to 31 s.", "r²SCAN single point with band energies (12 atoms, 512 k-points, bands at 141 k-points, spin-polarised): 19 s on 16 vCPUs (AMD EPYC).", "r²SCAN single point with density of states (12 atoms, 128 k-points, 1,024-point k-mesh for the density of states, spin-polarised): 17 s on 16 vCPUs (AMD EPYC).", "r²SCAN+SOC single point with density of states (12 atoms, 128 k-points, 1,024-point k-mesh for the density of states): 43 s on 16 vCPUs (AMD EPYC).", "Together these used 65 vCPU-minutes."]}}